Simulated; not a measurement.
{"formula": "ScPd5Ag2", "space_group": "I4/mmm", "property": "plasma frequency and Fermi velocity", "method": {"name": "r²SCAN", "program": "The DFT code and BoltzTraP2 26.3.1", "known_error": "In our tests on 28 metals, its plasma frequencies missed the measured ones by 13% in the median and were mostly too high, most of all in the magnets Fe and FeSn, at 1.7 and 2.6 times the measured."}, "notes": ["BoltzTraP2 interpolated the bands from 2669 irreducible k-points. The sums over the Fermi surface are at 300 K, without spin–orbit coupling. The plasma frequency is Drude's, unscreened. All electrons are taken to have one mean free path λ, which isn't calculated. Correlations that make electrons heavier are left out."], "structure": {"cell": {"a": 4.027, "c": 15.673}, "sites": [["Sc", "2a", 0, 0, 0], ["Pd", "2b", 0, 0, 0.5], ["Pd", "8g", 0, 0.5, 0.1224], ["Ag", "4e", 0, 0, 0.2505]], "relaxed_in": "r²SCAN", "starting_structure": "a calculated one from the Alexandria database"}, "values": {"plasma_frequency_eV": 4.11, "rms_fermi_velocity_1e5_m_per_s": 5.07, "resistivity_times_mean_free_path_1e-16_ohm_m2": 17.6, "lowest_plasma_frequency_eV": 3.86, "highest_plasma_frequency_eV": 4.23, "resistivity_times_mean_free_path_along_best_axis_1e-16_ohm_m2": 16.0, "resistivity_times_mean_free_path_along_worst_axis_1e-16_ohm_m2": 21.9}, "ground_state": {"method": "r²SCAN", "program": "dft", "energy_above_hull_meV_per_atom": 0, "magnetic_order": "none"}, "notes_on_the_results": {"notes": ["The plasma frequency is 4.23 eV in the ab plane and 3.86 along c, with a root mean square of 4.11. On their own k-mesh, these sums have 0.40 states per eV and atom at the Fermi level.", "The resistivity times λ is 16.0 × 10⁻¹⁶ Ω m² in the ab plane and 21.9 along c, with a harmonic mean of 17.6."]}, "run_times": {"this_property": ["r²SCAN single point with band energies, 2 runs (8 atoms, 400 k-points): 16 s (bands at 65 k-points) and 26 s (bands at 161 k-points) on 4 vCPUs (AMD EPYC).", "r²SCAN single point with band energies, 9 runs (8 atoms, 400 k-points): from 13 s (bands at 320 k-points) to 23 s (bands at 1,066 k-points) on 16 vCPUs (AMD EPYC), summing to 2.6 min.", "BoltzTraP2, band interpolation and Boltzmann transport, 5 runs (8 atoms, 7 bands): from 11 s (387 irreducible k-points) to 66 s (2,669 irreducible k-points) on 4 vCPUs (AMD EPYC), summing to 2.0 min.", "Together these used 53 vCPU-minutes."]}}